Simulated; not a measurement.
{"material": "amorphous Y₀.₈Ga₀.₂O₁.₅ on GaN", "family": "amorphous insulators on GaN and silicon carbide", "design": {"channel": "GaN", "host": "Y", "guest": "Ga", "share": 0.2, "nitrogen": 0}, "what": "one periodic stack of amorphous Y₀.₈Ga₀.₂O₁.₅ and GaN(0001), with two interfaces", "formula": "Ga129Y35H18N120O75", "method": "Quenched from the melt with the learned potential PET-MAD, and partly relaxed in r²SCAN with the channel's inner planes held. The barriers use this stack's line-up, HSE06 edges for the channel, and dielectric-dependent PBE0 edges for the vibrating glass. The channel is two mirrored halves, whose backs are capped with hydrogen and face each other across a gap.", "check_against_measurements": {"summary": "Barriers for holes were compared with 18 photoemission values from three groups, mostly of simple oxides on GaN. A change of insulator within one group's values was 0.63 eV off, against 1.03 eV for predicting no change, but among the metal oxides alone it was hardly better than predicting no change. Barriers for electrons failed the same check (1.6 eV off, no better than no change), and oxynitrides, the interface's own dipole and the other properties are unchecked.", "properties": {"barrier for holes": {"bar": "missed, with an error in a change of 0.63 eV, where 0.5 was allowed and predicting no change gives 1.03", "least_change_taken_as_resolved": "0.65 eV"}}, "failed": {"barrier for electrons": "an error in a change of 1.63 eV, against a bar of 0.50 and 1.60 for predicting no change"}}, "known_limit": "Against 12 measured cases on GaN and SiC, ten of this method's conduction edges were within about 0.8 eV, as often high as low. MgO's was about 3 eV too low, and that of an oxide of Al and Ti 1.5 eV too high. So a change in the barrier for electrons between insulators was no better than predicting none.", "caveats": ["By our own rule, a cell is partly crystallised if its cations' strongest Bragg peak is over half a perfect crystal's. Glassy ones have 0.15 to 0.4 of it, and some lie between.", "The hybrid's gaps of these glasses can miss those of real films by about 2 eV either way. Silica's is 9.9 eV against a measured 8.9 (Afanas'ev and Stesmans, 2000), and MgO's barriers on GaN are 2.3 eV for holes and 0.1 for electrons, against a measured 1.2 and 2.8 (Supardan and colleagues, 2019)."], "quench_ps": 13.8, "partly_crystallised": false, "strongest_bragg_peak_of_the_cations": 0.46, "barriers_ev": {"electrons": 0.932, "holes": 1.449}, "r2scan_gap_at_one_k_point_ev": 2.16, "largest_force_left_ev_angstrom": 0.102, "structure_from_learned_potential": {"lattice_angstrom": [[9.567, 5.524, 0.0], [-9.567, 5.524, 0.0], [0.0, 0.0, 47.559]], "sites_fractional": [["Ga", 0.0007, 0.5033, 0.5923], ["Ga", 0.1651, 0.8359, 0.5877], ["Ga", 0.9985, 0.0011, 0.5898], ["Ga", 0.167, 0.3346, 0.592], ["Ga", 0.3274, 0.6653, 0.5914], ["Ga", 0.3333, 0.1722, 0.5889], ["Ga", 0.4997, 0.5027, 0.5911], ["Ga", 0.6604, 0.8342, 0.5882], ["Ga", 0.4962, 0.0027, 0.5902], ["Ga", 0.6669, 0.3395, 0.5906], ["Ga", 0.8336, 0.6711, 0.5875], ["Ga", 0.837, 0.169, 0.5938], ["N", 0.1642, 0.6662, 0.5764], ["N", 0.3332, 0.0046, 0.5757], ["N", 0.1647, 0.1688, 0.5764], ["N", 0.3326, 0.5021, 0.5774], ["N", 0.492, 0.8337, 0.5766], ["N", 0.5025, 0.3384, 0.5762], ["N", 0.6634, 0.6677, 0.5758], ["N", 0.8302, 0.0026, 0.5768], ["N", 0.6685, 0.1707, 0.5786], ["N", 0.8344, 0.5015, 0.5769], ["N", 0.9997, 0.8371, 0.575], ["N", 0.9998, 0.3361, 0.5783], ["Ga", 0.1663, 0.6657, 0.5356], ["Ga", 0.3338, 0.0009, 0.5351], ["Ga", 0.1663, 0.1672, 0.5356], ["Ga", 0.3331, 0.5001, 0.5362], ["Ga", 0.498, 0.833, 0.5355], ["Ga", 0.5008, 0.3344, 0.5354], ["Ga", 0.6655, 0.6662, 0.5351], ["Ga", 0.8332, 0.0011, 0.5358], ["Ga", 0.6678, 0.1673, 0.5365], ["Ga", 0.834, 0.4996, 0.5356], ["Ga", 0.0002, 0.8344, 0.5347], ["Ga", 0.9999, 0.3335, 0.5367], ["N", 0.0, 0.5, 0.5219], ["N", 0.1667, 0.8333, 0.5219], ["N", 0.0, 0.0, 0.5219], ["N", 0.1667, 0.3333, 0.5219], ["N", 0.3333, 0.6667, 0.5219], ["N", 0.3333, 0.1667, 0.5219], ["N", 0.5, 0.5, 0.5219], ["N", 0.6667, 0.8333, 0.5219], ["N", 0.5, 0.0, 0.5219], ["N", 0.6667, 0.3333, 0.5219], ["N", 0.8333, 0.6667, 0.5219], ["N", 0.8333, 0.1667, 0.5219], ["Ga", 0.0, 0.5, 0.4807], ["Ga", 0.1667, 0.8333, 0.4807], ["Ga", 0.0, 0.0, 0.4807], ["Ga", 0.1667, 0.3333, 0.4807], ["Ga", 0.3333, 0.6667, 0.4807], ["Ga", 0.3333, 0.1667, 0.4807], ["Ga", 0.5, 0.5, 0.4807], ["Ga", 0.6667, 0.8333, 0.4807], ["Ga", 0.5, 0.0, 0.4807], ["Ga", 0.6667, 0.3333, 0.4807], ["Ga", 0.8333, 0.6667, 0.4807], ["Ga", 0.8333, 0.1667, 0.4807], ["N", 0.1667, 0.6667, 0.4673], ["N", 0.3333, 1.0, 0.4673], ["N", 0.1667, 0.1667, 0.4673], ["N", 0.3333, 0.5, 0.4673], ["N", 0.5, 0.8333, 0.4673], ["N", 0.5, 0.3333, 0.4673], ["N", 0.6667, 0.6667, 0.4673], ["N", 0.8333, 1.0, 0.4673], ["N", 0.6667, 0.1667, 0.4673], ["N", 0.8333, 0.5, 0.4673], ["N", 0.0, 0.8333, 0.4673], ["N", 1.0, 0.3333, 0.4673], ["Ga", 0.1667, 0.6667, 0.4261], ["Ga", 0.3333, 1.0, 0.4261], ["Ga", 0.1667, 0.1667, 0.4261], ["Ga", 0.3333, 0.5, 0.4261], ["Ga", 0.5, 0.8333, 0.4261], ["Ga", 0.5, 0.3333, 0.4261], ["Ga", 0.6667, 0.6667, 0.4261], ["Ga", 0.8333, 1.0, 0.4261], ["Ga", 0.6667, 0.1667, 0.4261], ["Ga", 0.8333, 0.5, 0.4261], ["Ga", 0.0, 0.8333, 0.4261], ["Ga", 1.0, 0.3333, 0.4261], ["N", 0.0, 0.5, 0.4127], ["N", 0.1667, 0.8333, 0.4127], ["N", 0.0, 0.0, 0.4127], ["N", 0.1667, 0.3333, 0.4127], ["N", 0.3333, 0.6667, 0.4127], ["N", 0.3333, 0.1667, 0.4127], ["N", 0.5, 0.5, 0.4127], ["N", 0.6667, 0.8333, 0.4127], ["N", 0.5, 0.0, 0.4127], ["N", 0.6667, 0.3333, 0.4127], ["N", 0.8333, 0.6667, 0.4127], ["N", 0.8333, 0.1667, 0.4127], ["Ga", 0.0, 0.5, 0.3715], ["Ga", 0.1667, 0.8333, 0.3715], ["Ga", 0.0, 0.0, 0.3715], ["Ga", 0.1667, 0.3333, 0.3715], ["Ga", 0.3333, 0.6667, 0.3715], ["Ga", 0.3333, 0.1667, 0.3715], ["Ga", 0.5, 0.5, 0.3715], ["Ga", 0.6667, 0.8333, 0.3715], ["Ga", 0.5, 0.0, 0.3715], ["Ga", 0.6667, 0.3333, 0.3715], ["Ga", 0.8333, 0.6667, 0.3715], ["Ga", 0.8333, 0.1667, 0.3715], ["N", 0.1667, 0.6667, 0.3581], ["N", 0.3333, 1.0, 0.3581], ["N", 0.1667, 0.1667, 0.3581], ["N", 0.3333, 0.5, 0.3581], ["N", 0.5, 0.8333, 0.3581], ["N", 0.5, 0.3333, 0.3581], ["N", 0.6667, 0.6667, 0.3581], ["N", 0.8333, 1.0, 0.3581], ["N", 0.6667, 0.1667, 0.3581], ["N", 0.8333, 0.5, 0.3581], ["N", 0.0, 0.8333, 0.3581], ["N", 1.0, 0.3333, 0.3581], ["H", 0.3333, 1.0, 0.3366], ["H", 0.1667, 0.1667, 0.3366], ["H", 0.3333, 0.5, 0.3366], ["H", 0.5, 0.8333, 0.3366], ["H", 0.6667, 0.6667, 0.3366], ["H", 0.6667, 0.1667, 0.3366], ["H", 0.8333, 0.5, 0.3366], ["H", 0.0, 0.8333, 0.3366], ["H", 1.0, 0.3333, 0.3366], ["Ga", 0.0047, 0.4963, 0.9976], ["Ga", 0.1665, 0.828, 0.0023], ["Ga", 0.999, 0.0015, 0.0009], ["Ga", 0.1709, 0.3301, 0.9986], ["Ga", 0.3359, 0.6661, 0.9997], ["Ga", 0.332, 0.1601, 0.0009], ["Ga", 0.4993, 0.4958, 0.0005], ["Ga", 0.669, 0.8328, 0.0008], ["Ga", 0.498, 0.9953, 0.9983], ["Ga", 0.6697, 0.3346, 0.998], ["Ga", 0.8349, 0.6677, 0.0077], ["Ga", 0.8321, 0.1636, 0.9956], ["N", 0.1658, 0.6595, 0.0136], ["N", 0.3334, 0.995, 0.0142], ["N", 0.1674, 0.1649, 0.0142], ["N", 0.3336, 0.4981, 0.0135], ["N", 0.5017, 0.8321, 0.0136], ["N", 0.5027, 0.3297, 0.0129], ["N", 0.6659, 0.6632, 0.0146], ["N", 0.8326, 0.0021, 0.0134], ["N", 0.6687, 0.1674, 0.0115], ["N", 0.8382, 0.4999, 0.0121], ["N", 0.0006, 0.8345, 0.0149], ["N", 0.9999, 0.3288, 0.0113], ["Ga", 0.1666, 0.6648, 0.0545], ["Ga", 0.3345, 1.0, 0.0548], ["Ga", 0.1671, 0.1672, 0.0547], ["Ga", 0.3326, 0.4996, 0.0543], ["Ga", 0.4998, 0.8335, 0.0543], ["Ga", 0.5006, 0.3326, 0.0542], ["Ga", 0.6647, 0.6664, 0.0557], ["Ga", 0.8332, 0.0014, 0.0543], ["Ga", 0.6674, 0.1662, 0.0532], ["Ga", 0.8341, 0.4976, 0.0548], ["Ga", 0.0018, 0.8356, 0.0559], ["Ga", 0.9997, 0.3317, 0.0532], ["N", 0.0, 0.5, 0.0681], ["N", 0.1667, 0.8333, 0.0681], ["N", 0.0, 0.0, 0.0681], ["N", 0.1667, 0.3333, 0.0681], ["N", 0.3333, 0.6667, 0.0681], ["N", 0.3333, 0.1667, 0.0681], ["N", 0.5, 0.5, 0.0681], ["N", 0.6667, 0.8333, 0.0681], ["N", 0.5, 0.0, 0.0681], ["N", 0.6667, 0.3333, 0.0681], ["N", 0.8333, 0.6667, 0.0681], ["N", 0.8333, 0.1667, 0.0681], ["Ga", 0.0, 0.5, 0.1092], ["Ga", 0.1667, 0.8333, 0.1092], ["Ga", 0.0, 0.0, 0.1092], ["Ga", 0.1667, 0.3333, 0.1092], ["Ga", 0.3333, 0.6667, 0.1092], ["Ga", 0.3333, 0.1667, 0.1092], ["Ga", 0.5, 0.5, 0.1092], ["Ga", 0.6667, 0.8333, 0.1092], ["Ga", 0.5, 0.0, 0.1092], ["Ga", 0.6667, 0.3333, 0.1092], ["Ga", 0.8333, 0.6667, 0.1092], ["Ga", 0.8333, 0.1667, 0.1092], ["N", 0.1667, 0.6667, 0.1227], ["N", 0.3333, 1.0, 0.1227], ["N", 0.1667, 0.1667, 0.1227], ["N", 0.3333, 0.5, 0.1227], ["N", 0.5, 0.8333, 0.1227], ["N", 0.5, 0.3333, 0.1227], ["N", 0.6667, 0.6667, 0.1227], ["N", 0.8333, 1.0, 0.1227], ["N", 0.6667, 0.1667, 0.1227], ["N", 0.8333, 0.5, 0.1227], ["N", 0.0, 0.8333, 0.1227], ["N", 1.0, 0.3333, 0.1227], ["Ga", 0.1667, 0.6667, 0.1638], ["Ga", 0.3333, 1.0, 0.1638], ["Ga", 0.1667, 0.1667, 0.1638], ["Ga", 0.3333, 0.5, 0.1638], ["Ga", 0.5, 0.8333, 0.1638], ["Ga", 0.5, 0.3333, 0.1638], ["Ga", 0.6667, 0.6667, 0.1638], ["Ga", 0.8333, 1.0, 0.1638], ["Ga", 0.6667, 0.1667, 0.1638], ["Ga", 0.8333, 0.5, 0.1638], ["Ga", 0.0, 0.8333, 0.1638], ["Ga", 1.0, 0.3333, 0.1638], ["N", 0.0, 0.5, 0.1773], ["N", 0.1667, 0.8333, 0.1773], ["N", 0.0, 0.0, 0.1773], ["N", 0.1667, 0.3333, 0.1773], ["N", 0.3333, 0.6667, 0.1773], ["N", 0.3333, 0.1667, 0.1773], ["N", 0.5, 0.5, 0.1773], ["N", 0.6667, 0.8333, 0.1773], ["N", 0.5, 0.0, 0.1773], ["N", 0.6667, 0.3333, 0.1773], ["N", 0.8333, 0.6667, 0.1773], ["N", 0.8333, 0.1667, 0.1773], ["Ga", 0.0, 0.5, 0.2184], ["Ga", 0.1667, 0.8333, 0.2184], ["Ga", 0.0, 0.0, 0.2184], ["Ga", 0.1667, 0.3333, 0.2184], ["Ga", 0.3333, 0.6667, 0.2184], ["Ga", 0.3333, 0.1667, 0.2184], ["Ga", 0.5, 0.5, 0.2184], ["Ga", 0.6667, 0.8333, 0.2184], ["Ga", 0.5, 0.0, 0.2184], ["Ga", 0.6667, 0.3333, 0.2184], ["Ga", 0.8333, 0.6667, 0.2184], ["Ga", 0.8333, 0.1667, 0.2184], ["N", 0.1667, 0.6667, 0.2319], ["N", 0.3333, 1.0, 0.2319], ["N", 0.1667, 0.1667, 0.2319], ["N", 0.3333, 0.5, 0.2319], ["N", 0.5, 0.8333, 0.2319], ["N", 0.5, 0.3333, 0.2319], ["N", 0.6667, 0.6667, 0.2319], ["N", 0.8333, 1.0, 0.2319], ["N", 0.6667, 0.1667, 0.2319], ["N", 0.8333, 0.5, 0.2319], ["N", 0.0, 0.8333, 0.2319], ["N", 1.0, 0.3333, 0.2319], ["H", 0.3333, 1.0, 0.2533], ["H", 0.1667, 0.1667, 0.2533], ["H", 0.3333, 0.5, 0.2533], ["H", 0.5, 0.8333, 0.2533], ["H", 0.6667, 0.6667, 0.2533], ["H", 0.6667, 0.1667, 0.2533], ["H", 0.8333, 0.5, 0.2533], ["H", 0.0, 0.8333, 0.2533], ["H", 1.0, 0.3333, 0.2533], ["O", 0.6689, 0.3585, 0.6318], ["Y", 0.6622, 0.1675, 0.6536], ["O", 0.6903, 0.0328, 0.7933], ["O", 0.9892, 0.9336, 0.9053], ["O", 0.8763, 0.9714, 0.6875], ["O", 0.4669, 0.4218, 0.6832], ["O", 0.7407, 0.8135, 0.7403], ["O", 0.004, 0.5303, 0.6315], ["O", 0.1518, 0.5665, 0.7324], ["O", 0.5008, 0.8922, 0.7421], ["O", 0.5327, 0.5153, 0.7525], ["O", 0.2005, 0.2745, 0.8991], ["O", 0.0424, 0.3803, 0.7833], ["Y", 0.3613, 0.3182, 0.9354], ["Y", 0.4491, 0.9114, 0.7842], ["Y", 0.5071, 0.668, 0.9383], ["O", 0.1971, 0.7993, 0.8493], ["O", 0.49, 0.4865, 0.6299], ["Y", 0.5948, 0.6185, 0.7113], ["O", 0.631, 0.0098, 0.683], ["O", 0.1847, 0.321, 0.9601], ["Y", 0.8299, 0.9711, 0.9329], ["O", 0.543, 0.5736, 0.8457], ["O", 0.4997, 0.495, 0.9623], ["Y", 0.3224, 0.2251, 0.7056], ["Y", 0.7952, 0.2186, 0.8655], ["Y", 0.0987, 0.3373, 0.7344], ["Y", 0.8117, 0.25, 0.7796], ["O", 0.8328, 0.6823, 0.6257], ["O", 0.5292, 0.2603, 0.8541], ["O", 0.9819, 0.995, 0.628], ["Y", 0.839, 0.9775, 0.8114], ["Ga", 0.1087, 0.3609, 0.8177], ["O", 0.4864, 0.4995, 0.905], ["Ga", 0.275, 0.6909, 0.8397], ["O", 0.1729, 0.8394, 0.6258], ["O", 0.2246, 0.8154, 0.7681], ["Y", 0.7708, 0.4884, 0.8172], ["O", 0.463, 0.6789, 0.689], ["Y", 0.2997, 0.7881, 0.7197], ["O", 0.8302, 0.1579, 0.9556], ["Y", 0.3224, 0.493, 0.8756], ["O", 0.7055, 0.8822, 0.849], ["Ga", 0.8463, 0.7862, 0.7667], ["O", 0.3982, 0.7268, 0.8702], ["O", 0.3045, 0.6534, 0.6315], ["Y", 0.2288, 0.0359, 0.7583], ["Y", 0.4859, 0.5706, 0.7999], ["O", 0.1377, 0.8028, 0.9647], ["Y", 0.8016, 0.8314, 0.6493], ["O", 0.2841, 0.3724, 0.8176], ["Y", 0.0073, 0.7675, 0.8815], ["Y", 0.8406, 0.5542, 0.6557], ["O", 0.4852, 0.1952, 0.6743], ["Y", 0.3258, 0.4856, 0.6594], ["O", 0.33, 0.0429, 0.8004], ["O", 0.1864, 0.2002, 0.7424], ["O", 0.6813, 0.8157, 0.9631], ["O", 0.6373, 0.8365, 0.9087], ["Ga", 0.4929, 0.3339, 0.6478], ["O", 0.2213, 0.8776, 0.9063], ["O", 0.4962, 0.9988, 0.9604], ["O", 0.2213, 0.0734, 0.8535], ["Y", 0.4907, 0.8315, 0.6561], ["Y", 0.0523, 0.325, 0.9284], ["O", 0.4466, 0.2104, 0.7464], ["Ga", 0.1557, 0.6932, 0.6477], ["O", 0.1732, 0.3315, 0.6909], ["O", 0.7746, 0.6749, 0.6837], ["O", 0.4946, 0.0074, 0.6296], ["O", 0.1588, 0.068, 0.6774], ["O", 0.9724, 0.656, 0.8049], ["Y", 0.9988, 0.8519, 0.7018], ["O", 0.1582, 0.4989, 0.8451], ["O", 0.1705, 0.3318, 0.6304], ["Y", 0.0313, 0.6118, 0.7635], ["O", 0.3155, 0.1435, 0.9627], ["Y", 0.3777, 0.042, 0.8771], ["O", 0.8072, 0.3206, 0.8258], ["O", 0.8701, 0.1967, 0.7381], ["O", 0.9886, 0.9883, 0.9628], ["O", 0.3401, 0.6762, 0.9612], ["Y", 0.0325, 0.161, 0.6589], ["Ga", 0.8538, 0.4655, 0.9353], ["Y", 0.0473, 0.0965, 0.8725], ["O", 0.9436, 0.7319, 0.7435], ["O", 0.7609, 0.4149, 0.769], ["Ga", 0.5777, 0.8687, 0.8756], ["O", 0.5517, 0.403, 0.8005], ["Ga", 0.7318, 0.7225, 0.8453], ["O", 0.8432, 0.1742, 0.633], ["Y", 0.1092, 0.8738, 0.8165], ["O", 0.5867, 0.0432, 0.8809], ["O", 0.3025, 0.8174, 0.6736], ["Y", 0.613, 0.4187, 0.8849], ["Y", 0.1483, 0.968, 0.9406], ["O", 0.3884, 0.7182, 0.8082], ["O", 0.0057, 0.4819, 0.957], ["O", 0.2246, 0.9489, 0.7179], ["Y", 0.7255, 0.988, 0.7209], ["O", 0.6979, 0.3563, 0.9581], ["O", 0.778, 0.3468, 0.9026], ["Y", 0.1872, 0.6881, 0.9332], ["O", 0.9753, 0.1833, 0.8349], ["O", 0.3502, 0.1857, 0.6271], ["Ga", 0.5734, 0.376, 0.7618], ["O", 0.4653, 0.2081, 0.9105], ["Y", 0.6178, 0.1543, 0.9328], ["Y", 0.3762, 0.2337, 0.8229], ["O", 0.9388, 0.8719, 0.8453], ["O", 0.7929, 0.5995, 0.861], ["O", 0.9983, 0.9471, 0.7846], ["O", 0.7301, 0.7275, 0.8014], ["O", 0.2052, 0.5255, 0.9098], ["O", 0.9035, 0.153, 0.8973], ["Y", 0.2942, 0.0072, 0.6555], ["O", 0.9518, 0.6333, 0.9179], ["O", 0.6334, 0.8191, 0.6265], ["O", 0.0335, 0.7023, 0.6767]]}, "structure_after_r2scan": {"lattice_angstrom": [[9.567, 5.524, 0.0], [-9.567, 5.524, 0.0], [0.0, 0.0, 47.559]], "sites_fractional": [["Ga", 0.0005, 0.5038, 0.5921], ["Ga", 0.1653, 0.8361, 0.5876], ["Ga", 0.9982, 0.0013, 0.5898], ["Ga", 0.1666, 0.3346, 0.592], ["Ga", 0.3271, 0.6653, 0.5912], ["Ga", 0.3332, 0.1719, 0.5889], ["Ga", 0.4993, 0.5023, 0.5908], ["Ga", 0.6602, 0.8342, 0.5882], ["Ga", 0.4961, 0.0028, 0.5902], ["Ga", 0.6668, 0.3398, 0.5905], ["Ga", 0.833, 0.6712, 0.5876], ["Ga", 0.8366, 0.1691, 0.5935], ["N", 0.1642, 0.6664, 0.5764], ["N", 0.3333, 0.0048, 0.5758], ["N", 0.1647, 0.169, 0.5766], ["N", 0.3323, 0.5022, 0.5774], ["N", 0.4919, 0.834, 0.5767], ["N", 0.5023, 0.3383, 0.5762], ["N", 0.6632, 0.6679, 0.5759], ["N", 0.8301, 0.0026, 0.5768], ["N", 0.6682, 0.1709, 0.5787], ["N", 0.8342, 0.5022, 0.577], ["N", 0.9996, 0.8372, 0.5752], ["N", 0.9998, 0.3365, 0.5783], ["Ga", 0.1663, 0.6657, 0.5356], ["Ga", 0.3339, 0.001, 0.5351], ["Ga", 0.1662, 0.1673, 0.5357], ["Ga", 0.333, 0.5001, 0.5361], ["Ga", 0.498, 0.8331, 0.5356], ["Ga", 0.5008, 0.3344, 0.5354], ["Ga", 0.6655, 0.6663, 0.5352], ["Ga", 0.8333, 0.0012, 0.5358], ["Ga", 0.6677, 0.1674, 0.5365], ["Ga", 0.834, 0.4998, 0.5357], ["Ga", 0.0001, 0.8344, 0.5348], ["Ga", 1.0, 0.3337, 0.5367], ["N", 0.0, 0.5, 0.5219], ["N", 0.1667, 0.8333, 0.5219], ["N", 0.0, 0.0, 0.5219], ["N", 0.1667, 0.3333, 0.5219], ["N", 0.3333, 0.6667, 0.5219], ["N", 0.3333, 0.1667, 0.5219], ["N", 0.5, 0.5, 0.5219], ["N", 0.6667, 0.8333, 0.5219], ["N", 0.5, 0.0, 0.5219], ["N", 0.6667, 0.3333, 0.5219], ["N", 0.8333, 0.6667, 0.5219], ["N", 0.8333, 0.1667, 0.5219], ["Ga", 0.0, 0.5, 0.4807], ["Ga", 0.1667, 0.8333, 0.4807], ["Ga", 0.0, 0.0, 0.4807], ["Ga", 0.1667, 0.3333, 0.4807], ["Ga", 0.3333, 0.6667, 0.4807], ["Ga", 0.3333, 0.1667, 0.4807], ["Ga", 0.5, 0.5, 0.4807], ["Ga", 0.6667, 0.8333, 0.4807], ["Ga", 0.5, 0.0, 0.4807], ["Ga", 0.6667, 0.3333, 0.4807], ["Ga", 0.8333, 0.6667, 0.4807], ["Ga", 0.8333, 0.1667, 0.4807], ["N", 0.1667, 0.6667, 0.4673], ["N", 0.3333, 1.0, 0.4673], ["N", 0.1667, 0.1667, 0.4673], ["N", 0.3333, 0.5, 0.4673], ["N", 0.5, 0.8333, 0.4673], ["N", 0.5, 0.3333, 0.4673], ["N", 0.6667, 0.6667, 0.4673], ["N", 0.8333, 1.0, 0.4673], ["N", 0.6667, 0.1667, 0.4673], ["N", 0.8333, 0.5, 0.4673], ["N", 0.0, 0.8333, 0.4673], ["N", 1.0, 0.3333, 0.4673], ["Ga", 0.1667, 0.6667, 0.4261], ["Ga", 0.3333, 1.0, 0.4261], ["Ga", 0.1667, 0.1667, 0.4261], ["Ga", 0.3333, 0.5, 0.4261], ["Ga", 0.5, 0.8333, 0.4261], ["Ga", 0.5, 0.3333, 0.4261], ["Ga", 0.6667, 0.6667, 0.4261], ["Ga", 0.8333, 1.0, 0.4261], ["Ga", 0.6667, 0.1667, 0.4261], ["Ga", 0.8333, 0.5, 0.4261], ["Ga", 0.0, 0.8333, 0.4261], ["Ga", 1.0, 0.3333, 0.4261], ["N", 0.0, 0.5, 0.4127], ["N", 0.1667, 0.8333, 0.4127], ["N", 0.0, 0.0, 0.4127], ["N", 0.1667, 0.3333, 0.4127], ["N", 0.3333, 0.6667, 0.4127], ["N", 0.3333, 0.1667, 0.4127], ["N", 0.5, 0.5, 0.4127], ["N", 0.6667, 0.8333, 0.4127], ["N", 0.5, 0.0, 0.4127], ["N", 0.6667, 0.3333, 0.4127], ["N", 0.8333, 0.6667, 0.4127], ["N", 0.8333, 0.1667, 0.4127], ["Ga", 0.0, 0.5, 0.3715], ["Ga", 0.1667, 0.8333, 0.3715], ["Ga", 0.0, 0.0, 0.3715], ["Ga", 0.1667, 0.3333, 0.3715], ["Ga", 0.3333, 0.6667, 0.3715], ["Ga", 0.3333, 0.1667, 0.3715], ["Ga", 0.5, 0.5, 0.3715], ["Ga", 0.6667, 0.8333, 0.3715], ["Ga", 0.5, 0.0, 0.3715], ["Ga", 0.6667, 0.3333, 0.3715], ["Ga", 0.8333, 0.6667, 0.3715], ["Ga", 0.8333, 0.1667, 0.3715], ["N", 0.1667, 0.6667, 0.3581], ["N", 0.3333, 1.0, 0.3581], ["N", 0.1667, 0.1667, 0.3581], ["N", 0.3333, 0.5, 0.3581], ["N", 0.5, 0.8333, 0.3581], ["N", 0.5, 0.3333, 0.3581], ["N", 0.6667, 0.6667, 0.3581], ["N", 0.8333, 1.0, 0.3581], ["N", 0.6667, 0.1667, 0.3581], ["N", 0.8333, 0.5, 0.3581], ["N", 0.0, 0.8333, 0.3581], ["N", 1.0, 0.3333, 0.3581], ["H", 0.3333, 1.0, 0.3366], ["H", 0.1667, 0.1667, 0.3366], ["H", 0.3333, 0.5, 0.3366], ["H", 0.5, 0.8333, 0.3366], ["H", 0.6667, 0.6667, 0.3366], ["H", 0.6667, 0.1667, 0.3366], ["H", 0.8333, 0.5, 0.3366], ["H", 0.0, 0.8333, 0.3366], ["H", 1.0, 0.3333, 0.3366], ["Ga", 0.005, 0.4959, 0.9975], ["Ga", 0.1668, 0.8278, 0.002], ["Ga", 0.9994, 0.0014, 0.0007], ["Ga", 0.1714, 0.3301, 0.9985], ["Ga", 0.3363, 0.6665, 0.9996], ["Ga", 0.3318, 0.1597, 0.0006], ["Ga", 0.4996, 0.4959, 0.0003], ["Ga", 0.6689, 0.8323, 0.0005], ["Ga", 0.4987, 0.9956, 0.9983], ["Ga", 0.6697, 0.3342, 0.9978], ["Ga", 0.8354, 0.668, 0.0071], ["Ga", 0.8324, 0.1634, 0.9955], ["N", 0.166, 0.6595, 0.0135], ["N", 0.3337, 0.9949, 0.0141], ["N", 0.1678, 0.1651, 0.0141], ["N", 0.334, 0.4984, 0.0134], ["N", 0.5022, 0.8323, 0.0135], ["N", 0.5027, 0.3295, 0.0127], ["N", 0.6663, 0.663, 0.0144], ["N", 0.8329, 0.0017, 0.0132], ["N", 0.6693, 0.1677, 0.0115], ["N", 0.8385, 0.4998, 0.0118], ["N", 0.0014, 0.8347, 0.0147], ["N", 0.0004, 0.3287, 0.0112], ["Ga", 0.1666, 0.6648, 0.0544], ["Ga", 0.3344, 0.9999, 0.0546], ["Ga", 0.1671, 0.1673, 0.0546], ["Ga", 0.3326, 0.4996, 0.0542], ["Ga", 0.4998, 0.8336, 0.0542], ["Ga", 0.5005, 0.3325, 0.0541], ["Ga", 0.6647, 0.6664, 0.0555], ["Ga", 0.8332, 0.0014, 0.0541], ["Ga", 0.6674, 0.1662, 0.0531], ["Ga", 0.8341, 0.4977, 0.0547], ["Ga", 0.0018, 0.8356, 0.0557], ["Ga", 0.9998, 0.3316, 0.0531], ["N", 0.0, 0.5, 0.0681], ["N", 0.1667, 0.8333, 0.0681], ["N", 0.0, 0.0, 0.0681], ["N", 0.1667, 0.3333, 0.0681], ["N", 0.3333, 0.6667, 0.0681], ["N", 0.3333, 0.1667, 0.0681], ["N", 0.5, 0.5, 0.0681], ["N", 0.6667, 0.8333, 0.0681], ["N", 0.5, 0.0, 0.0681], ["N", 0.6667, 0.3333, 0.0681], ["N", 0.8333, 0.6667, 0.0681], ["N", 0.8333, 0.1667, 0.0681], ["Ga", 0.0, 0.5, 0.1092], ["Ga", 0.1667, 0.8333, 0.1092], ["Ga", 0.0, 0.0, 0.1092], ["Ga", 0.1667, 0.3333, 0.1092], ["Ga", 0.3333, 0.6667, 0.1092], ["Ga", 0.3333, 0.1667, 0.1092], ["Ga", 0.5, 0.5, 0.1092], ["Ga", 0.6667, 0.8333, 0.1092], ["Ga", 0.5, 0.0, 0.1092], ["Ga", 0.6667, 0.3333, 0.1092], ["Ga", 0.8333, 0.6667, 0.1092], ["Ga", 0.8333, 0.1667, 0.1092], ["N", 0.1667, 0.6667, 0.1227], ["N", 0.3333, 1.0, 0.1227], ["N", 0.1667, 0.1667, 0.1227], ["N", 0.3333, 0.5, 0.1227], ["N", 0.5, 0.8333, 0.1227], ["N", 0.5, 0.3333, 0.1227], ["N", 0.6667, 0.6667, 0.1227], ["N", 0.8333, 1.0, 0.1227], ["N", 0.6667, 0.1667, 0.1227], ["N", 0.8333, 0.5, 0.1227], ["N", 0.0, 0.8333, 0.1227], ["N", 1.0, 0.3333, 0.1227], ["Ga", 0.1667, 0.6667, 0.1638], ["Ga", 0.3333, 1.0, 0.1638], ["Ga", 0.1667, 0.1667, 0.1638], ["Ga", 0.3333, 0.5, 0.1638], ["Ga", 0.5, 0.8333, 0.1638], ["Ga", 0.5, 0.3333, 0.1638], ["Ga", 0.6667, 0.6667, 0.1638], ["Ga", 0.8333, 1.0, 0.1638], ["Ga", 0.6667, 0.1667, 0.1638], ["Ga", 0.8333, 0.5, 0.1638], ["Ga", 0.0, 0.8333, 0.1638], ["Ga", 1.0, 0.3333, 0.1638], ["N", 0.0, 0.5, 0.1773], ["N", 0.1667, 0.8333, 0.1773], ["N", 0.0, 0.0, 0.1773], ["N", 0.1667, 0.3333, 0.1773], ["N", 0.3333, 0.6667, 0.1773], ["N", 0.3333, 0.1667, 0.1773], ["N", 0.5, 0.5, 0.1773], ["N", 0.6667, 0.8333, 0.1773], ["N", 0.5, 0.0, 0.1773], ["N", 0.6667, 0.3333, 0.1773], ["N", 0.8333, 0.6667, 0.1773], ["N", 0.8333, 0.1667, 0.1773], ["Ga", 0.0, 0.5, 0.2184], ["Ga", 0.1667, 0.8333, 0.2184], ["Ga", 0.0, 0.0, 0.2184], ["Ga", 0.1667, 0.3333, 0.2184], ["Ga", 0.3333, 0.6667, 0.2184], ["Ga", 0.3333, 0.1667, 0.2184], ["Ga", 0.5, 0.5, 0.2184], ["Ga", 0.6667, 0.8333, 0.2184], ["Ga", 0.5, 0.0, 0.2184], ["Ga", 0.6667, 0.3333, 0.2184], ["Ga", 0.8333, 0.6667, 0.2184], ["Ga", 0.8333, 0.1667, 0.2184], ["N", 0.1667, 0.6667, 0.2319], ["N", 0.3333, 1.0, 0.2319], ["N", 0.1667, 0.1667, 0.2319], ["N", 0.3333, 0.5, 0.2319], ["N", 0.5, 0.8333, 0.2319], ["N", 0.5, 0.3333, 0.2319], ["N", 0.6667, 0.6667, 0.2319], ["N", 0.8333, 1.0, 0.2319], ["N", 0.6667, 0.1667, 0.2319], ["N", 0.8333, 0.5, 0.2319], ["N", 0.0, 0.8333, 0.2319], ["N", 1.0, 0.3333, 0.2319], ["H", 0.3333, 1.0, 0.2533], ["H", 0.1667, 0.1667, 0.2533], ["H", 0.3333, 0.5, 0.2533], ["H", 0.5, 0.8333, 0.2533], ["H", 0.6667, 0.6667, 0.2533], ["H", 0.6667, 0.1667, 0.2533], ["H", 0.8333, 0.5, 0.2533], ["H", 0.0, 0.8333, 0.2533], ["H", 1.0, 0.3333, 0.2533], ["O", 0.6693, 0.3593, 0.6316], ["Y", 0.6618, 0.1679, 0.6536], ["O", 0.6904, 0.0314, 0.793], ["O", 0.9882, 0.9318, 0.9051], ["O", 0.8759, 0.9723, 0.6878], ["O", 0.468, 0.4226, 0.6831], ["O", 0.7421, 0.8146, 0.74], ["O", 0.0032, 0.5326, 0.6314], ["O", 0.15, 0.5656, 0.7327], ["O", 0.4981, 0.8926, 0.7423], ["O", 0.5332, 0.5169, 0.7529], ["O", 0.2005, 0.2726, 0.8991], ["O", 0.0419, 0.3784, 0.7835], ["Y", 0.3617, 0.3177, 0.9353], ["Y", 0.4475, 0.9103, 0.7844], ["Y", 0.5053, 0.6664, 0.9379], ["O", 0.2001, 0.8013, 0.8491], ["O", 0.4877, 0.4844, 0.6296], ["Y", 0.5954, 0.6184, 0.7112], ["O", 0.6312, 0.0104, 0.683], ["O", 0.1853, 0.3206, 0.96], ["Y", 0.8294, 0.9702, 0.9328], ["O", 0.5418, 0.5753, 0.8455], ["O", 0.4999, 0.4951, 0.9622], ["Y", 0.3226, 0.2265, 0.7056], ["Y", 0.7962, 0.2169, 0.8654], ["Y", 0.0976, 0.3365, 0.7344], ["Y", 0.8116, 0.2495, 0.78], ["O", 0.8303, 0.6828, 0.6258], ["O", 0.5273, 0.2602, 0.8543], ["O", 0.9807, 0.9952, 0.6281], ["Y", 0.8391, 0.9766, 0.8111], ["Ga", 0.1079, 0.3606, 0.8181], ["O", 0.4866, 0.4975, 0.9048], ["Ga", 0.2753, 0.6904, 0.8399], ["O", 0.1758, 0.8409, 0.6256], ["O", 0.2224, 0.8147, 0.7686], ["Y", 0.7691, 0.4872, 0.8174], ["O", 0.4662, 0.6798, 0.6887], ["Y", 0.2969, 0.7881, 0.72], ["O", 0.8305, 0.1573, 0.9555], ["Y", 0.3245, 0.4922, 0.8752], ["O", 0.7076, 0.8836, 0.8489], ["Ga", 0.8453, 0.7852, 0.7665], ["O", 0.3985, 0.7259, 0.8703], ["O", 0.3048, 0.6541, 0.6314], ["Y", 0.2312, 0.039, 0.7583], ["Y", 0.4853, 0.5698, 0.7999], ["O", 0.1372, 0.8022, 0.9644], ["Y", 0.8004, 0.8325, 0.6495], ["O", 0.2833, 0.3723, 0.8182], ["Y", 0.0077, 0.7672, 0.8813], ["Y", 0.8404, 0.5557, 0.6559], ["O", 0.4848, 0.1953, 0.6743], ["Y", 0.3263, 0.486, 0.6591], ["O", 0.3315, 0.0437, 0.8005], ["O", 0.1851, 0.1999, 0.7425], ["O", 0.6796, 0.8142, 0.9628], ["O", 0.6381, 0.8345, 0.9085], ["Ga", 0.4931, 0.3335, 0.6476], ["O", 0.2201, 0.8755, 0.9061], ["O", 0.499, 0.9996, 0.9605], ["O", 0.2204, 0.0718, 0.8536], ["Y", 0.4906, 0.8323, 0.6562], ["Y", 0.0542, 0.3241, 0.928], ["O", 0.4473, 0.2126, 0.7459], ["Ga", 0.156, 0.6939, 0.6477], ["O", 0.1747, 0.3327, 0.6911], ["O", 0.776, 0.6767, 0.684], ["O", 0.4943, 0.0076, 0.6297], ["O", 0.1588, 0.0686, 0.6777], ["O", 0.9712, 0.6534, 0.8053], ["Y", 0.9971, 0.8528, 0.702], ["O", 0.1573, 0.4986, 0.8454], ["O", 0.17, 0.331, 0.6305], ["Y", 0.03, 0.6102, 0.7639], ["O", 0.3147, 0.1422, 0.9625], ["Y", 0.3769, 0.0407, 0.877], ["O", 0.8053, 0.3194, 0.8261], ["O", 0.8692, 0.198, 0.7382], ["O", 0.9892, 0.9879, 0.9626], ["O", 0.3392, 0.6756, 0.961], ["Y", 0.0318, 0.1614, 0.6591], ["Ga", 0.8541, 0.4638, 0.9353], ["Y", 0.046, 0.0942, 0.8724], ["O", 0.9412, 0.7284, 0.7436], ["O", 0.7601, 0.4138, 0.7694], ["Ga", 0.5784, 0.8673, 0.8755], ["O", 0.5493, 0.4011, 0.8007], ["Ga", 0.7317, 0.7225, 0.8453], ["O", 0.8412, 0.1733, 0.6328], ["Y", 0.109, 0.8715, 0.816], ["O", 0.5867, 0.0418, 0.8803], ["O", 0.3021, 0.816, 0.674], ["Y", 0.6143, 0.4169, 0.8853], ["Y", 0.1481, 0.9669, 0.9402], ["O", 0.3871, 0.7163, 0.8082], ["O", 0.0065, 0.4806, 0.9568], ["O", 0.223, 0.9486, 0.7183], ["Y", 0.7241, 0.9887, 0.721], ["O", 0.6982, 0.3542, 0.958], ["O", 0.7783, 0.3447, 0.9026], ["Y", 0.1861, 0.6864, 0.9329], ["O", 0.9741, 0.1825, 0.8348], ["O", 0.3503, 0.1841, 0.6271], ["Ga", 0.5729, 0.3766, 0.7621], ["O", 0.4657, 0.2063, 0.9106], ["Y", 0.6185, 0.1527, 0.9325], ["Y", 0.3743, 0.2324, 0.8233], ["O", 0.9391, 0.8705, 0.8452], ["O", 0.7912, 0.5982, 0.861], ["O", 0.9974, 0.9455, 0.7845], ["O", 0.7297, 0.7261, 0.8014], ["O", 0.2078, 0.5246, 0.9099], ["O", 0.9037, 0.1518, 0.8974], ["Y", 0.2941, 0.0066, 0.656], ["O", 0.9518, 0.6307, 0.9176], ["O", 0.6329, 0.8196, 0.6265], ["O", 0.034, 0.7055, 0.6765]]}, "definitions": "The barrier for holes is the channel's valence edge less the insulator's, and that for electrons is the insulator's conduction edge less the channel's. By our own rule, the glass's valence edge passes over one filled level for every 20 anions, which in oxides usually puts it 0.2 to 0.7 eV under the highest, and with nitrogen can put it further. Its conduction edge passes over up to as many empty levels that are spread over fewer than ten atoms.", "run_times": ["r²SCAN and HSE06 on the channel's crystal (4 atoms): 11 s on 16 vCPUs (Intel Xeon).", "melt, quench and vibrations of the glass with PET-MAD, 6 runs (100 atoms): 1,269 to 1,953 s each on 4 vCPUs (AMD EPYC).", "r²SCAN relaxation of the glass in the DFT code, 6 runs (100 atoms): 99 to 642 s each on 16 vCPUs (AMD EPYC, Intel Xeon).", "levels of the glass in the DFT code, once with HSE06 and twice with dielectric-dependent PBE0, 6 runs (100 atoms): 203 to 307 s each on 16 vCPUs (AMD EPYC).", "melt and quench of the insulator on the channel with PET-MAD, 10 runs (287 atoms): 715 to 1,841 s each on 16 vCPUs (AMD EPYC, Intel Xeon).", "r²SCAN relaxation of the stack in the DFT code, 10 runs (377 atoms): 333 to 1,041 s each on 16 vCPUs (AMD EPYC, Intel Xeon)."]}